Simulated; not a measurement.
{"formula": "Ba3Sr2Cl10", "space_group": "R-3m", "property": "relaxed structure and formation energy", "method": {"name": "r²SCAN+rVV10", "program": "dft"}, "notes": ["A learned potential took the relaxation's first steps, and DFT finished it. No distortion of lower symmetry was looked for, except any that an order of spins or orbitals brings, so the crystal may be unstable against one.", "The hull is built from a list of measured and predicted phases of these elements, in the same method. Most of those were relaxed by a learned potential and then loosely by DFT, which in a few left the potential's cell as it was.", "A label such as Ba1 counts that element's sites, in the structure's order.", "The formation energy is relative to bcc Ba, fcc Sr (ferromagnetic in r²SCAN+rVV10, unlike the real metal; the moments lower that metal by about 8 meV per Sr atom) and Cl₂ molecules.", "Our list of phases has no other structure of this formula, so none was compared.", "The gap of a halide in r²SCAN+rVV10 is typically 25 to 35% too narrow, by our tests."], "values": {"formation_energy_eV_per_atom": -2.972, "energy_above_hull_meV_per_atom": 22, "cohesive_energy_eV_per_atom": 4.55, "band_gap_eV": 5.78, "gap_is_direct": true, "least_direct_gap_eV": 5.78, "density_g_per_cm3": 3.41, "volume_Å3_per_atom": 30.56, "magnetic_order": "none", "dimensions_of_bonding": 3, "is_polar": false, "nearest_neighbours_Å": {"Sr–Cl": 2.95, "Ba–Cl": 3.13}, "neighbours": {"Ba1 and Ba2": "8 Cl at 3.13 to 3.19 Å [BaCl₈ cube]", "Sr": "8 Cl at 2.95 to 3.07 Å [SrCl₈ cube]", "Cl1 and Cl4": "4 Ba at 3.13 to 3.19 Å", "Cl2": "4 Sr (1 at 2.95 and 3 at 3.06 Å)", "Cl3": "1 Sr at 2.98 Å and 3 Ba at 3.13 Å", "Cl5": "3 Sr at 3.07 Å and 1 Ba at 3.16 Å"}, "lowest_mixture_of_other_formulas": [{"formula": "Ba2SrCl6", "space_group": "P-62m", "share_of_atoms": 0.9, "formation_energy_eV_per_atom": -3.001, "structure_is_by_analogy": true}, {"formula": "SrCl2", "space_group": "Pnma", "share_of_atoms": 0.1, "formation_energy_eV_per_atom": -2.932, "structure_is_by_analogy": true}], "energy_above_that_mixture_meV_per_atom": 22}, "structure": {"cell": {"a": 5.068, "c": 61.831}, "sites": [["Ba", "3a", 0, 0, 0], ["Ba", "6c", 0, 0, 0.4028], ["Sr", "6c", 0, 0, 0.1979], ["Cl", "6c", 0, 0, 0.0515], ["Cl", "6c", 0, 0, 0.1502], ["Cl", "6c", 0, 0, 0.2461], ["Cl", "6c", 0, 0, 0.3512], ["Cl", "6c", 0, 0, 0.4538]], "relaxed_in": "r²SCAN+rVV10", "before_relaxation": {"source": "a calculated one, made by putting other elements into a structure from the Materials Project or the Crystallography Open Database and relaxing it with the learned potential PET-OMat", "space_group": "R-3m", "cell": {"a": 5.137, "c": 62.739}, "sites": [["Ba", "3a", 0, 0, 0], ["Ba", "6c", 0, 0, 0.4031], ["Sr", "6c", 0, 0, 0.1977], ["Cl", "6c", 0, 0, 0.0518], ["Cl", "6c", 0, 0, 0.1503], ["Cl", "6c", 0, 0, 0.2457], ["Cl", "6c", 0, 0, 0.3513], ["Cl", "6c", 0, 0, 0.4541]]}}, "notes_on_the_results": {"notes": ["Through its 8 Cl, Ba1 shares edges with 12 Ba. Through its 8 Cl, Ba2 shares edges with 9 Ba and 3 Sr. Through its 8 Cl, Sr shares edges with 3 Ba and 9 Sr.", "The SrCl₂ in the mixture lies 9 meV per atom below a measured form, which is in space group Fm-3m (COD 1541509).", "No moments survive from a start with parallel spins.", "The band gap is direct, at the zone-boundary point k = (0, 0.5, 1). Here k is in the reciprocal axes of the conventional cell."], "on_the_method": {"known_error": "On compounds with a large volume per atom in our tests, it missed measured formation enthalpies by 0.06 eV per atom and volumes by 1.7% on average. Its competing phases and elements may have used any of our builds. Put on one zero, their energies agreed within 0.13 meV per atom in nine of ten, but about one magnetic run in fifty ended in another state."}}, "run_times": {"relaxation_and_ground_state": ["The learned potential PET-MAD, first guess at the structure, which DFT may not use (15 atoms): 19 s on 4 vCPUs (AMD EPYC).", "r²SCAN+rVV10 single point (15 atoms, 25 k-points, spin-polarised): 7 s on 4 vCPUs (AMD EPYC).", "r²SCAN+rVV10 single point (15 atoms, 121 k-points): 3 s on 16 vCPUs (AMD EPYC).", "r²SCAN+rVV10 relaxation (15 atoms, 25 k-points, 5 steps): 13 s on 16 vCPUs (Intel Xeon).", "r²SCAN+rVV10 single point with band energies (15 atoms, 25 k-points, bands at 22 k-points): 5 s on 16 vCPUs (Intel Xeon).", "r²SCAN+rVV10 single point with band energies (15 atoms, 25 k-points, bands at 5 k-points): 17 s on 4 vCPUs (Intel Xeon).", "Together these used 8.5 vCPU-minutes."]}}